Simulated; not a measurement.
{"formula": "NiMoO4", "space_group": "C2/m", "property": "surface energy and band edges", "of": {"face": "(1 1 -1)", "termination": "3 O, with Mo at 0.38 Å beneath it as cut"}, "method": {"name": "r²SCAN+U (U = 2.4 eV on Ni and 2.7 eV on Mo) on a slab, with HSE06 for the band edges that are marked so", "program": "dft", "known_error": "Magnets with a gap are untested, and on ten faces of other crystals ionisation energies were on average 0.8 eV too low in r²SCAN and 0.4 eV off in HSE06, and up to 1.7 and 1.1 too low. No slab in those tests had a U."}, "notes": ["The slab was started in the crystal's magnetic order, and no other was tried at the face.", "The band edges are the crystal's own, and leave out the face's states in the gap.", "The moments are sizes, for each element's outermost atoms, however deep those lie. Each is within a sphere whose radius is about 0.4 of its atom's shortest bond, so a change in that bond at the face changes the value by that alone.", "The cut breaks 14.9 Mo–O (1.72 to 2.35 Å) bonds per nm², for the two new faces together.", "With a U, the d or f electrons at a face may have several states, and no other was sought.", "The slab is bare and stoichiometric. A learned potential (PET-OMat) chose its cut and starting positions, from which r²SCAN+U relaxed it, with its middle held. A reconstruction may have been missed.", "The remaining notes are on the crystal's structure and ground state.", "In our tests on oxides of divalent Mn or Ni, the gap in r²SCAN with a U was mostly too narrow, by up to 1.8 eV.", "r²SCAN+U can choose the wrong magnetic order, or give one to a crystal that really has none."], "caution": "Some of these results are doubtful; see the notes after them.", "structure": {"cell": {"a": 9.611, "b": 8.794, "c": 7.649, "beta": 114.04}, "sites": [["Ni", "4g", 0, 0.1856, 0], ["Ni", "4i", 0.1852, 0, 0.3426], ["Mo", "4h", 0, 0.2188, 0.5], ["Mo", "4i", 0.2194, 0, 0.8619], ["O", "4i", 0.1504, 0, 0.0604], ["O", "4i", 0.1529, 0, 0.5888], ["O", "8j", 0.0012, 0.1514, 0.7368], ["O", "8j", 0.1559, 0.3381, 0.5793], ["O", "8j", 0.1612, 0.3443, 0.0783]], "relaxed_in": "r²SCAN+U (U = 2.4 eV on Ni and 2.7 eV on Mo)", "starting_structure": "a calculated one from the Materials Project", "slab": {"atoms": 72, "thickness_A": 16.5, "surface_cell": {"a": 6.51, "b": 8.43, "gamma": 101.8}}}, "values": {"surface_energy_J_per_m2": 0.9, "ionisation_energy_eV": 7.96, "electron_affinity_eV": 4.83, "ionisation_energy_hse06_eV": 8.65, "electron_affinity_hse06_eV": 4.59, "gap_at_face_eV": 2.72, "empty_surface_states_below_conduction_bottom_eV": 0.41, "tensile_surface_stress_averaged_over_directions_N_per_m": -0.6, "outer_atoms_move_out_from_slab_middle_A": {"O": {"least": -0.1, "greatest": 0.64}}, "moment_within_spheres_of_topmost_atoms_μB": {"Ni": 1.64}, "their_moment_within_spheres_in_the_crystal_μB": {"Ni": 1.69}}, "ground_state": {"method": "r²SCAN+U", "program": "dft", "energy_above_hull_meV_per_atom": 0, "magnetic_order": "ferromagnetic", "kind_of_order_is_decided_in_this_method": false}, "notes_on_the_results": {"notes": ["Relaxing forms new Mo–O bonds of 1.68 Å in place of severed ones.", "It moves O atoms by up to 2.1 Å, so the values are of a face that has rearranged, and may no longer end as it was cut.", "Another cut of this face gives 0.88 J/m².", "The remaining notes are on the crystal's structure and ground state.", "The magnetic order is undecided, since the lowest states are too close to rank with confidence.", "The gap depends on the order: in r²SCAN+U and on the same k-points, another state, with opposed spins and no net moment, has a gap that is 0.14 eV wider."]}, "run_times": {"this_property": ["The learned potential PET-OMat, first guess at the structure, which DFT may not use (24 atoms): 13 s on 4 vCPUs (AMD EPYC).", "The learned potential PET-OMat, screening and relaxations of candidate slabs, 4 runs: from 3.0 min (at most 96 atoms, 1 face) to 12 min (at most 96 atoms, 12 faces) on 16 vCPUs (AMD EPYC), summing to 28 min.", "r²SCAN+U relaxation in a fixed cell, 10 runs (spin-polarised, cell with vacuum): from 30 s (48 atoms, 9 k-points, 5 steps) to 2.5 min (72 atoms, 9 k-points, 9 steps) on 16 vCPUs (AMD EPYC), summing to 9.3 min.", "r²SCAN+U single point, 19 runs (spin-polarised): from 8 s (24 atoms, 48 k-points) to 99 s (72 atoms, 16 k-points, cell with vacuum) on 16 vCPUs (AMD EPYC), summing to 13 min.", "r²SCAN+U single point with band energies, 5 runs (72 atoms, spin-polarised, cell with vacuum): from 91 s (12 k-points, bands at 20 k-points) to 3.1 min (16 k-points, bands at 13 k-points) on 16 vCPUs (AMD EPYC), summing to 10 min.", "r²SCAN+U single point with band energies, 2 runs (24 atoms, bands at 1 k-point, spin-polarised): 13 s (18 k-points) and 17 s (32 k-points) on 4 vCPUs (AMD EPYC).", "HSE06 single point with band energies (24 atoms, 18 k-points, bands at 5 k-points, spin-polarised): 57 s on 16 vCPUs (AMD EPYC).", "HSE06 single point, 5 runs (48 atoms, 4 k-points, spin-polarised, cell with vacuum): 26 to 36 min each on 16 vCPUs (AMD EPYC), summing to 2.6 h.", "Together these used 58 vCPU-hours.", "These runs were for 5 cuts of its faces together."]}}